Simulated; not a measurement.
{"formula": "HfO2", "space_group": "P4_2/nmc", "property": "a dopant's or impurity's charge states, levels and formation energy", "of": {"defect": "K on Hf's site"}, "series": ["Guests on Hf's site in HfO2 (P4_2/nmc)", "K on Hf's site in different crystals"], "results": {"r²SCAN": {"method": {"name": "r²SCAN supercell at one k-point, searched from several starting structures in PBEsol, corrected for its size, and set against HSE06's band edges", "program": "VASP 6.6.1 for the supercells and the alignment of the band edges, and our DFT code for the host's permittivities, gap in HSE06 and competing phases, with our own scripts for the search, the relaxations and the size correction", "known_error": "As it's run here, against 16 measured levels of s and p elements on a site (12 in Si or Ge), this method was 0.09 eV off on average, or 7% of the gap (34% at worst), where guessing mid-gap is 31% off. That passed our mark. It gave no value for 2 more. The tests of the method as it's run here weren't blind: the calculation, and our rules for which values count, were refined after results on those cases had been seen, though nothing was fitted to them. Formation energies were checked only for 8 interstitial 3d metals in Si, and were 0.43 eV (16%) from measured ones on average, and mostly too low.", "formation_energies": "They are VASP's, and aren't shifted to our DFT code's, since no repeat in that code gave one. Only one of the host's elements is set by our DFT code's formation energy of the host. VASP's PAW files here are lighter, and on 247 binary compounds such files' formation energies differed from our DFT code's by 2% on average, but by up to 0.6 eV an ion in oxides."}, "values": {"stable_charges": null, "transition_levels": null, "formation_energy_with_fermi_level_at_valence_band_top_eV": null, "formation_energy_with_fermi_level_in_mid_gap_eV": null}}, "HSE06": {"method": {"name": "HSE06 supercell at one k-point, with the atoms relaxed from where r²SCAN left them after a search in PBEsol, and corrected for its size", "program": "Our DFT code, after the semilocal runs in VASP 6.6.1, with our own scripts for the search, the relaxations and the size correction", "known_error": "As it's run here, against 18 measured levels of s and p elements on a site (13 in Si or Ge), this method was 0.08 eV off on average, or 9% of the gap (36% at worst), and mostly too high, where guessing mid-gap is 32% off. That passed our mark. The tests of the method as it's run here weren't blind: the calculation, and our rules for which values count, were refined after results on those cases had been seen, though nothing was fitted to them."}, "values": {"stable_charges": null, "transition_levels": null}}, "DD-RSH-CAM": {"method": {"name": "DD-RSH-CAM supercell at one k-point, with the atoms relaxed from where r²SCAN left them after a search in PBEsol, and corrected for its size", "program": "Our DFT code, after the semilocal runs in VASP 6.6.1, with our own scripts for the search, the relaxations and the size correction", "known_error": "As it's run here, against 16 measured levels of s and p elements on a site (13 in Si or Ge), this method was 0.10 eV off on average, or 10% of the gap (42% at worst), and mostly too high, where guessing mid-gap is 31% off. That passed our mark. It gave no value for 2 more. The tests of the method as it's run here weren't blind: the calculation, and our rules for which values count, were refined after results on those cases had been seen, though nothing was fitted to them."}, "values": {"stable_charges": null, "transition_levels": null}}}, "agreement": "No functional gave this defect settled charges or levels, so there are none to compare.", "explaining_quantities": {"about": "These are for the first supercell, and the charges that came out stable, except those whose energy is only an estimate. Each functional relaxes from the last one's structure, and stops once it's predicted to gain under 8 meV more (16 in r²SCAN, after its first step), so distances may be a few hundredths of an Å off its own minimum, or still the last one's. One k-point can split bonds that should be equal, by as much as 6% for a soft centre in a narrow gap, and so a splitting of that size doesn't show a real distortion. A guest's move off its site may be false too. Orbitals are Kohn–Sham ones at the supercell's one k-point, which misses the band edges, and count from that functional's own valence-band top with no correction for the cell's charge, so they aren't transition levels. The nearest atoms needn't all be bonded.", "host_band_edges_on_r²SCAN's_structure_with_the_mean_potentials_aligned": {"r²SCAN": {"valence_band_top_eV": 0.0, "conduction_band_bottom_eV": 5.25}, "HSE06": {"valence_band_top_eV": -0.68, "conduction_band_bottom_eV": 5.68}}, "r²SCAN": {"moments_and_shares": "within VASP's atomic spheres", "nearest_atoms_of_the_replaced_atom_Å": {"O": [2.05, 2.05, 2.05, 2.05, 2.39, 2.39, 2.39, 2.39]}, "by_charge": {"-1": {"is_settled": false, "nearest_atoms_Å": {"O": [2.29, 2.37, 2.41, 2.44, 2.44, 2.55, 2.58, 2.58]}, "guest_off_its_site_Å": 0.3, "largest_move_of_a_host_atom_Å": 1.06, "the_cell's_moment_μB": 0, "highest_filled_orbital": {"eV": 0.13, "percent_on_the_guest": 1}, "lowest_empty_orbital": {"eV": 4.19, "percent_on_the_guest": 0}}, "-2": {"is_settled": false, "nearest_atoms_Å": {"O": [2.44, 2.47, 2.47, 2.49, 2.51, 2.59, 2.59, 2.61]}, "guest_off_its_site_Å": 0.06, "largest_move_of_a_host_atom_Å": 0.71, "percent_of_the_trapped_carrier_on_the_guest": 2}, "-3": {"is_settled": false, "nearest_atoms_Å": {"O": [2.45, 2.45, 2.45, 2.45, 2.55, 2.55, 2.55, 2.55]}, "guest_off_its_site_Å": 0.0, "largest_move_of_a_host_atom_Å": 0.4, "the_cell's_moment_μB": 0, "highest_filled_orbital": {"eV": -0.07, "percent_on_the_guest": 0}, "lowest_empty_orbital": {"eV": 5.17, "percent_on_the_guest": 1}}}}, "HSE06": {"moments_and_shares": "Hirshfeld's and Voronoi's, in our DFT code", "nearest_atoms_of_the_replaced_atom_Å": {"O": [2.06, 2.06, 2.06, 2.07, 2.38, 2.38, 2.38, 2.38]}, "by_charge": {"+1": {"is_settled": false, "nearest_atoms_Å": {"O": [2.34, 2.38, 2.41, 2.43, 2.43, 2.46, 2.52, 2.52]}, "guest_off_its_site_Å": 0.12, "largest_move_of_a_host_atom_Å": 1.11, "the_cell's_moment_μB": 0, "highest_filled_orbital": {"eV": 0.14, "percent_on_the_guest": 0}, "lowest_empty_orbital": {"eV": 5.05, "percent_on_the_guest": 1}}, "0": {"is_settled": false, "nearest_atoms_Å": {"O": [2.31, 2.39, 2.42, 2.5, 2.52, 2.53, 2.56, 2.77]}, "guest_off_its_site_Å": 0.19, "largest_move_of_a_host_atom_Å": 1.73, "the_cell's_moment_μB": 1, "moment_on_the_guest_μB": 0.01, "highest_filled_orbital": {"eV": 0.05, "percent_on_the_guest": 0}, "lowest_empty_orbital": {"eV": 2.93, "percent_on_the_guest": 1}}, "-3": {"is_settled": false, "nearest_atoms_Å": {"O": [2.44, 2.45, 2.45, 2.45, 2.54, 2.55, 2.55, 2.55]}, "guest_off_its_site_Å": 0.0, "largest_move_of_a_host_atom_Å": 0.39, "the_cell's_moment_μB": 0, "highest_filled_orbital": {"eV": -0.08, "percent_on_the_guest": 0}, "lowest_empty_orbital": {"eV": 6.32, "percent_on_the_guest": 1}}}}, "DD-RSH-CAM": {"moments_and_shares": "Hirshfeld's and Voronoi's, in our DFT code", "nearest_atoms_of_the_replaced_atom_Å": {"O": [2.06, 2.06, 2.06, 2.06, 2.38, 2.38, 2.38, 2.39]}, "by_charge": {"+1": {"is_settled": false, "nearest_atoms_Å": {"O": [2.35, 2.39, 2.42, 2.43, 2.44, 2.47, 2.53, 2.54]}, "guest_off_its_site_Å": 0.12, "largest_move_of_a_host_atom_Å": 1.11, "the_cell's_moment_μB": 0, "highest_filled_orbital": {"eV": 0.11, "percent_on_the_guest": 0}, "lowest_empty_orbital": {"eV": 6.51, "percent_on_the_guest": 1}}, "0": {"is_settled": false, "nearest_atoms_Å": {"O": [2.32, 2.38, 2.42, 2.49, 2.52, 2.54, 2.58, 2.79]}, "guest_off_its_site_Å": 0.18, "largest_move_of_a_host_atom_Å": 1.75, "the_cell's_moment_μB": 1, "moment_on_the_guest_μB": 0.01, "highest_filled_orbital": {"eV": 0.03, "percent_on_the_guest": 0}, "lowest_empty_orbital": {"eV": 4.33, "percent_on_the_guest": 1}}, "-3": {"is_settled": false, "nearest_atoms_Å": {"O": [2.45, 2.45, 2.45, 2.45, 2.55, 2.55, 2.55, 2.55]}, "guest_off_its_site_Å": 0.0, "largest_move_of_a_host_atom_Å": 0.4, "the_cell's_moment_μB": 0, "highest_filled_orbital": {"eV": -0.09, "percent_on_the_guest": 0}, "lowest_empty_orbital": {"eV": 7.32, "percent_on_the_guest": 1}}}}}, "structure": {"host": {"relaxed_in": "r²SCAN", "relaxed_by": "our DFT code", "origin_choice": 2, "cell": {"a": 3.576, "c": 5.202}, "sites": [["Hf", "2a", 0.75, 0.25, 0.75], ["O", "4d", 0.25, 0.25, 0.0538]], "starting_structure": "a calculated one from the Materials Project"}, "defect_in_r²SCAN": {"supercell_vectors_Å": [[3.576, 7.153, -5.202], [3.576, 7.153, 5.202], [7.153, -3.576, -5.202]], "the_16_nearest_atoms_from_the_guest_by_charge_Å": {"-1, not settled": [["O", -1.01, 1.44, 1.47], ["O", 2.11, 0.15, -1.07], ["O", -0.16, -1.91, 1.47], ["O", -2.16, 0.09, -1.14], ["O", -0.13, -1.94, -1.49], ["O", -0.07, 2.15, -1.37], ["O", 1.79, 0.2, 1.85], ["O", -1.94, 0.28, 1.67], ["Hf", 1.65, -1.6, -2.42], ["Hf", -0.12, -3.43, 0.19], ["Hf", 3.43, 0.29, 0.41], ["Hf", 1.74, 1.89, -2.34], ["Hf", -1.99, -1.68, -2.43], ["Hf", -1.86, 1.89, -2.45], ["Hf", -3.61, 0.27, 0.21], ["Hf", 1.72, -1.62, 2.78]], "-2, not settled": [["O", 2.07, 0.0, -1.29], ["O", 0.58, 2.18, 1.0], ["O", -2.1, -0.1, -1.3], ["O", 0.08, -2.17, 1.22], ["O", -1.97, 0.0, 1.56], ["O", 2.0, -0.09, 1.65], ["O", 0.0, 1.94, -1.72], ["O", -0.06, -2.03, -1.64], ["Hf", 3.5, -0.05, 0.09], ["Hf", 1.69, -1.66, -2.66], ["Hf", -3.56, 0.11, 0.04], ["Hf", -1.62, -1.81, 2.61], ["Hf", 1.72, 1.7, 2.66], ["Hf", 0.01, 3.61, -0.27], ["Hf", -0.07, -3.64, -0.14], ["Hf", -1.8, 1.75, -2.69]], "-3, not settled": [["O", -0.04, 2.1, 1.26], ["O", 0.05, -2.1, 1.26], ["O", 2.1, 0.05, -1.26], ["O", -2.1, -0.04, -1.26], ["O", 1.96, 0.01, 1.63], ["O", 0.01, -1.96, -1.63], ["O", -1.97, -0.01, 1.63], ["O", -0.01, 1.96, -1.63], ["Hf", 0.05, 3.54, -0.1], ["Hf", 3.54, -0.05, 0.11], ["Hf", -0.05, -3.54, -0.11], ["Hf", -3.55, 0.05, 0.11], ["Hf", 1.65, 1.78, 2.65], ["Hf", -1.65, -1.78, 2.65], ["Hf", 1.78, -1.65, -2.66], ["Hf", -1.79, 1.65, -2.66]]}}}, "notes": {"on all the methods": ["Charges from +1 to −3 were calculated, in a supercell of 60 atoms whose images lie 9.5 Å apart. There, at one mean-value k-point, away from Γ, VASP relaxed 28 defect structures with PBEsol, and then, with r²SCAN, the best at each charge that the defect held. A relaxation stops, often at its first step in the second functional, once it is predicted to gain under 4 meV more in the first or 8 meV in the second (16 after its first step), and that gain is counted. One that runs out of steps may have up to 50 meV left. The size correction (after Kumagai and Oba) uses a static permittivity of 17 to 175 by axis.", "Only the nearest neighbours are listed, so longer bonds may be left out.", "Every value leaves out spin–orbit coupling, which in r²SCAN hardly changes the host's gap.", "The host was relaxed with its symmetry kept. On a coarser k-mesh that both codes took, VASP's gap with the supercell's PAW files differs from our DFT code's in HSE06 by −0.059 eV (−0.9%), and in DD-RSH-CAM by −0.156 eV (−2.1%). The conduction-band bottom is set by our DFT code's gap, so depths below it from VASP's cells would change by as much against VASP's own.", "DD-RSH-CAM's share of exact exchange comes from the electronic permittivity in r²SCAN, and wasn't made self-consistent. Fitted to the screening in the random-phase approximation on r²SCAN's bands, its inverse range is 1.53 Å⁻¹.", "The search can miss a lower structure. In the quickest 59 settled defects of a random sample, twelve further random starting structures at each charge that they held lowered the least energy at some Fermi level by over 0.1 eV in 8, in r²SCAN's first supercell, and by up to 1.3 eV (26% of that gap). This record's search had no such random structures.", "To scale any error here, 0.1 eV is 1.6% of this crystal's gap in HSE06. The tests and other runs of ours that the methods' notes cite mostly used earlier builds of the programs."], "on r²SCAN": ["The band edges are HSE06's, by our DFT code, 6.4 eV apart, with the top placed by VASP. Aligned by the mean electrostatic potential, HSE06's valence-band top lies 0.68 eV below r²SCAN's, and its conduction-band bottom 0.43 eV above r²SCAN's, whose gap is 5.25 eV with the supercell's settings. Unless it is said below, a deep level stays put while those edges move, so its depth changes by that edge's shift.", "The defect's levels aren't settled, since at a charge of −1 a rearrangement reached the far half of the cell. Started from the same rearrangement, the perfect supercell gains nothing that matters in PBEsol, so the rearrangement is the defect's own, and reaches too far for this cell.", "The study goes on without counting those runs of the defect, so none of the numbers below is settled. As the Fermi level rises through the gap, the defect's charge goes from 0 to −1, then −2, then −3. (0/−1) isn't settled: at a charge of 0, its hole might trap itself in so polar a crystal, and no distortion that would trap it was calculated. (−1/−2) isn't settled: it comes out 0.13 eV above the valence-band top and 6.24 eV below the conduction-band bottom, but would move towards the trapped hole's level by as much as that one is too deep. The crossing (−1/−3) doesn't depend on that, and lies 0.66 eV above the valence-band top. (−2/−3) lies 1.20 eV above the valence-band top and 5.17 eV below the conduction-band bottom: its hole traps itself on a pair of O that were 2.59 Å apart. That comes from the closed shell's own orbital, counted from the band edge, which avoids the self-interaction that spreads such a carrier. This level moves with that edge, so HSE06's shift is no part of its depth. It isn't known whether the defect can turn positive.", "At a charge of −3, it has 8 O at 2.45 to 2.55 Å, where Hf had 8 O at 2.06 to 2.39 Å. At a charge of −1, it has 8 O at 2.29 to 2.58 Å, where Hf had 8 O at 2.06 to 2.39 Å, and lies 0.3 Å off the site, and one O atom has moved 1.1 Å off its site, and two O have formed a bond of 1.51 Å. At a charge of −2 the defect has the trapped hole. It is shared by two O, which close from 2.59 to 2.19 Å and hold 47% and 33% of its orbital.", "Formation energy, not settled: −0.17 eV with the Fermi level in mid-gap (8.05 eV or less at the valence-band top and −9.72 eV at the conduction-band bottom), under the conditions of growth that favour the defect most, with chemical potentials, counted from the elements at 0 K, of −2.37 eV for K and −9.07 eV for Hf, in equilibrium with O₂ gas at 1000 K and 1 bar and solid K₄Hf₅O₁₂ from the Materials Project. Where the energy is below zero, the defect would form until it had moved the Fermi level.", "At a charge of −2 the defect can capture an electron from the conduction-band bottom, which frees 5.17 eV. Its luminescence isn't settled, since its levels aren't, so these numbers are only for information. The atoms then move, by 7.1 amu^½ Å in mass-weighted distance, and give 1.99 eV to phonons, so the emission peaks at 3.18 eV. Of that relaxation, 0.60 eV is the correction for the cell's size, mostly for the ions' polarisation beyond it. The motion and its forces are only those within the cell. By the forces that set off that motion, the phonons' mean energy is 49 meV, and so the Huang–Rhys factor is 40. That makes the band 0.74 eV wide at half its height in the cold, and 0.86 eV at 300 K. The two states' parabolas cross 1.3 eV up, which is the classical barrier to capture without light. Any error in HSE06's gap passes into these energies.", "At a charge of +1, 0 and −1 at least one starting structure didn't settle, or moved atoms too far out for this cell, and is left out. The search stops at a charge of −3, though the defect may have room for more electrons. So a level may be missing, and the formation energy too high where the Fermi level is high. Runs beyond it were made, but some didn't settle or moved atoms too far out for this cell.", "These further numbers aren't settled. States at a charge of +1 and 0 aren't counted, since this method can't put a further, loosely held hole on the same footing as the trapped first one. Another state at a charge of −1 isn't counted, since a rearrangement reached the far half of the cell. If they are counted, then by r²SCAN's own states, at +1, 0, −1, −2 and −3, without the trapped one, (+1/0) lies 0.34 eV above the valence-band top, (0/−1) lies 0.91 eV above the valence-band top and (−1/−3) lies 0.97 eV above the valence-band top.", "The chemical potentials rest on energies at 0 K in r²SCAN, by our DFT code, of the elements, the host and any competing phases, each relaxed within its symmetry and searched for lower magnetic states in small cells. Those phases were picked from lists of known and predicted crystals by earlier calculations and learned potentials' estimates, so one may have been missed. Unmeasured cells that seem to be only the host with a little of the guest weren't counted.", "This K has no valence electron left to give once the defect's charge is −3, so at −1 the further holes are on the host's atoms."], "on HSE06": ["The defect's levels aren't settled, since at a charge of −1 a rearrangement reached the far half of the cell. Started from the same rearrangement, the perfect supercell gains nothing that matters in PBEsol, so the rearrangement is the defect's own, and reaches too far for this cell. The study goes on without counting those runs of the defect, so none of the numbers below is settled.", "Our DFT code then relaxed the perfect cell and seven of the defect's structures in HSE06, on the same lattice. The perfect cell's atoms moved by up to 0.02 Å, which gained 0.04 eV, and the defect's structures were given the same moves beforehand. The valence-band top and the gap of 6.33 eV are HSE06's by our DFT code for the crystal's own cell, whose atoms were relaxed likewise, but on a k-mesh and with its symmetry kept. That narrowed the gap by 0.03 eV.", "At each structure's end our DFT code searched for a lower electronic state, with the net spin free. The atoms were held in that search, so it can miss a state that is lower only once they have moved. For the states that count it found none more than 0.03 eV lower.", "As the Fermi level rises through the gap, the defect's charge goes from +1 to 0, then −3. (+1/0) lies 0.93 eV above the valence-band top and 5.40 eV below the conduction-band bottom. (0/−3) lies 1.02 eV above the valence-band top and 5.31 eV below the conduction-band bottom. It takes more than one electron at once (negative U), and there the charge −1 lies 0.37 eV higher and −2 lies 0.10 eV higher.", "Counting from the valence-band top, the study from r²SCAN's energies, in HSE06's gap of 6.37 eV on r²SCAN's structure, has (0/−1) not settled; (−1/−2) unsettled at 0.13 eV; (−2/−3) at 1.20 eV. That study's energy at a charge of −2 isn't plain r²SCAN's, whose self-interaction tends to spread a carrier. The trapped hole's energy is taken from its orbital, as calculated in the same structure without that carrier.", "At a charge of −3, it has 8 O at 2.44 to 2.55 Å, where Hf had 8 O at 2.07 to 2.38 Å. At a charge of 0, with one unpaired electron and 89% of the atoms' spin on two O, it has 8 O at 2.31 to 2.77 Å, where Hf had 8 O at 2.07 to 2.38 Å, and one O atom has moved 1.7 Å off its site, and two O have formed a bond of 1.45 Å. At a charge of +1, it has 8 O at 2.34 to 2.52 Å, where Hf had 8 O at 2.07 to 2.38 Å, and one O atom has moved 1.1 Å off its site, and two O have formed a bond of 1.44 Å.", "The defect's own relaxation in HSE06 gained 0.70 eV at +1, 0.07 eV at 0, 0.08 eV at −1, 0.03 eV at −2 and 0.02 eV at −3. With self-interaction taken out, the study in r²SCAN traps a hole 1.20 eV from the valence-band top, at a charge of −2. Methods can differ by half an eV or more on such a carrier, even on one structure.", "At a charge of 0 the defect can capture an electron from the conduction-band bottom, which frees 4.94 eV. Its luminescence isn't settled, since its levels aren't, so these numbers are only for information. The atoms then move, by 8.6 amu^½ Å in mass-weighted distance, and give 1.68 eV to phonons, so the emission peaks at 3.26 eV. Of that relaxation, 0.34 eV is the correction for the cell's size, mostly for the ions' polarisation beyond it. The motion and its forces are only those within the cell. By the forces that set off that motion, the phonons' mean energy is 64 meV, and so the Huang–Rhys factor is 26. That makes the band 0.77 eV wide at half its height in the cold, and 0.84 eV at 300 K. The two states' parabolas cross 1.6 eV up, which is the classical barrier to capture without light. Any error in HSE06's gap passes into these energies. This capture is at the level (0/−1), 1.39 eV above the valence-band top and 4.94 eV below the conduction-band bottom. That isn't among the levels above, since the state at a charge of −1 misses being stable by 0.37 eV where it comes nearest. In that state, it has 8 O at 2.28 to 2.57 Å, where Hf had 8 O at 2.07 to 2.38 Å, and lies 0.3 Å off the site, and one O atom has moved 1.1 Å off its site, and two O have formed a bond of 1.46 Å.", "At a charge of +1, 0 and −1 at least one starting structure didn't settle, or moved atoms too far out for this cell, and is left out. The search stops at a charge of −3, though the defect may have room for more electrons. So a level may be missing where the Fermi level is high. Runs beyond it were made, but some didn't settle or moved atoms too far out for this cell.", "These further numbers aren't settled. Another state at a charge of −1 isn't counted, since a rearrangement reached the far half of the cell before the hybrid's own relaxation. If it is counted, then by HSE06's own states, at +1, 0, −1, −2 and −3, (+1/−1) lies 0.87 eV above the valence-band top, and (−1/−3) lies 1.13 eV above the valence-band top.", "This K has no valence electron left to give once the defect's charge is −3, so at +1 the further holes are on the host's atoms."], "on DD-RSH-CAM": ["The defect's levels aren't settled, since at a charge of −1 a rearrangement reached the far half of the cell. Started from the same rearrangement, the perfect supercell gains nothing that matters in PBEsol, so the rearrangement is the defect's own, and reaches too far for this cell. The study goes on without counting those runs of the defect, so none of the numbers below is settled.", "Our DFT code then relaxed the perfect cell and seven of the defect's structures in DD-RSH-CAM, on the same lattice. The perfect cell's atoms moved by up to 0.02 Å, which gained 0.02 eV, and the defect's structures were given the same moves beforehand. The valence-band top and the gap of 7.35 eV are DD-RSH-CAM's by our DFT code for the crystal's own cell, whose atoms were relaxed likewise, but on a k-mesh and with its symmetry kept. That narrowed the gap by 0.01 eV. DD-RSH-CAM's share of exact exchange falls from 100% at short range to 21% at long range, which is the inverse of the crystal's electronic permittivity, and is half way between at 0.3 Å. Where a band edge is made of d levels whose shell isn't full, DD-RSH-CAM's gap can be far too wide: by 1 to 3 eV in the monoxides from MnO to NiO (Liu et al., 2020, J. Phys.: Condens. Matter 32, 015502). In our tests it is 0.7 eV too wide in TiO₂, whose shell is empty, and in LiCoO₂, whose cobalt has no moment, it is 6.5 eV where HSE06 gives 4.2.", "At each structure's end our DFT code searched for a lower electronic state, with the net spin free. The atoms were held in that search, so it can miss a state that is lower only once they have moved. For the states that count it found none more than 0.03 eV lower.", "As the Fermi level rises through the gap, the defect's charge goes from +1 to 0, then −3. (+1/0) lies 1.45 eV above the valence-band top and 5.90 eV below the conduction-band bottom. (0/−3) lies 1.72 eV above the valence-band top and 5.63 eV below the conduction-band bottom. It takes more than one electron at once (negative U), and there the charge −1 lies 0.42 eV higher and −2 lies 0.06 eV higher.", "Counting from the valence-band top, the study from r²SCAN's energies, in HSE06's gap of 6.4 eV, has (0/−1) not settled; (−1/−2) unsettled at 0.13 eV; (−2/−3) at 1.20 eV. That puts (−2/−3) 5.17 eV below HSE06's conduction-band bottom. That study's energy at a charge of −2 isn't plain r²SCAN's, whose self-interaction tends to spread a carrier. The trapped hole's energy is taken from its orbital, as calculated in the same structure without that carrier.", "At a charge of −3, it has 8 O at 2.45 to 2.55 Å, where Hf had 8 O at 2.07 to 2.38 Å. At a charge of 0, with one unpaired electron and 90% of the atoms' spin on two O, it has 8 O at 2.32 to 2.79 Å, where Hf had 8 O at 2.07 to 2.38 Å, and one O atom has moved 1.7 Å off its site, and two O have formed a bond of 1.44 Å. At a charge of +1, it has 8 O at 2.35 to 2.54 Å, where Hf had 8 O at 2.07 to 2.38 Å, and one O atom has moved 1.1 Å off its site, and two O have formed a bond of 1.42 Å.", "The defect's own relaxation in DD-RSH-CAM gained 1.02 eV at +1, 0.11 eV at 0, 0.09 eV at −1, 0.04 eV at −2 and 0.02 eV at −3. With self-interaction taken out, the study in r²SCAN traps a hole 1.20 eV from the valence-band top, at a charge of −2. Methods can differ by half an eV or more on such a carrier, even on one structure.", "At a charge of 0 the defect can capture an electron from the conduction-band bottom, which frees 5.21 eV. Its luminescence isn't settled, since its levels aren't, so these numbers are only for information. The atoms then move, by 8.6 amu^½ Å in mass-weighted distance, and give 1.76 eV to phonons, so the emission peaks at 3.45 eV. Of that relaxation, 0.36 eV is the correction for the cell's size, mostly for the ions' polarisation beyond it. The motion and its forces are only those within the cell. By the forces that set off that motion, the phonons' mean energy is 61 meV, and so the Huang–Rhys factor is 29. That makes the band 0.77 eV wide at half its height in the cold, and 0.85 eV at 300 K. The two states' parabolas cross 1.7 eV up, which is the classical barrier to capture without light. Any error in DD-RSH-CAM's gap passes into these energies. This capture is at the level (0/−1), 2.13 eV above the valence-band top and 5.21 eV below the conduction-band bottom. That isn't among the levels above, since the state at a charge of −1 misses being stable by 0.42 eV where it comes nearest. In that state, it has 8 O at 2.28 to 2.58 Å, where Hf had 8 O at 2.07 to 2.38 Å, and lies 0.3 Å off the site, and one O atom has moved 1.1 Å off its site, and two O have formed a bond of 1.45 Å.", "At a charge of +1, 0 and −1 at least one starting structure didn't settle, or moved atoms too far out for this cell, and is left out. The search stops at a charge of −3, though the defect may have room for more electrons. So a level may be missing where the Fermi level is high. Runs beyond it were made, but some didn't settle or moved atoms too far out for this cell.", "These further numbers aren't settled. Another state at a charge of −1 isn't counted, since a rearrangement reached the far half of the cell before the hybrid's own relaxation. If it is counted, then by DD-RSH-CAM's own states, at +1, 0, −1, −2 and −3, (0/−1) lies 1.54 eV above the valence-band top, and (−1/−3) lies 1.81 eV above the valence-band top.", "This K has no valence electron left to give once the defect's charge is −3, so at +1 the further holes are on the host's atoms."]}, "run_times": ["HSE06 single point, with a search for lower states, in our DFT code, 2 runs (60 atoms): 103 to 285 s each on 8 vCPUs (AMD EPYC).", "HSE06 relaxation, with a search for lower states, in our DFT code, 9 runs (60 atoms): 189 to 3,364 s each on 8 vCPUs (AMD EPYC, Intel Xeon).", "HSE06 band edges of the host in our DFT code (6 atoms): 10 s on 16 vCPUs (AMD EPYC).", "HSE06 relaxation of the host's own cell in our DFT code (6 atoms): 26 s on 8 vCPUs (Intel Xeon).", "HSE06 band edges of the host in our DFT code (6 atoms): 33 s on 8 vCPUs (Intel Xeon).", "DD-RSH-CAM single point, with a search for lower states, in our DFT code, 2 runs (60 atoms): 270 to 470 s each on 8 vCPUs (AMD EPYC).", "DD-RSH-CAM relaxation, with a search for lower states, in our DFT code, 9 runs (60 atoms): 292 to 1,424 s each on 8 vCPUs (AMD EPYC, Intel Xeon).", "DD-RSH-CAM band edges of the host in our DFT code (6 atoms): 11 s on 16 vCPUs (AMD EPYC).", "DD-RSH-CAM relaxation of the host's own cell in our DFT code (6 atoms): 35 s on 8 vCPUs (AMD EPYC).", "DD-RSH-CAM band edges of the host in our DFT code (6 atoms): 24 s on 8 vCPUs (AMD EPYC)."]}